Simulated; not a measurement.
{"formula": "YS", "space_group": "Fm-3m", "property": "sound speeds, the Debye temperature, and rough estimates of the thermal conductivity", "method": {"name": "Christoffel's equation for sound, starting from the crystal as relaxed in revPBE+D3", "program": "dft", "run_in": "revPBE+D3", "by_quantity": ["Debye temperature, longitudinal speed of sound, transverse speed of sound: revPBE+D3, from the elastic constants"], "in_general": "The elastic constants, from strained cells in the ground state's own method, give the speeds and the Debye temperature. Cahill's model gives the conductivity of a glass, and Slack's formula a rough one for the crystal, with no scattering calculated and the anharmonicity guessed from Poisson's ratio. In our test on 51 measured crystals, with r²SCAN's elastic constants, Slack's was typically off by a factor of 2.6, either way. The ground state's own program gives the stresses. Our own scripts fit the elastic constants to them, and apply the published formulas."}, "structure": {"cell": {"a": 5.441}, "sites": [["Y", "4a", 0, 0, 0], ["S", "4b", 0.5, 0.5, 0.5]], "relaxed_in": "revPBE+D3", "starting_structure": "a measured one from the Crystallography Open Database"}, "values": {"longitudinal_sound_speed_of_a_polycrystal_in_km/s": 5.81, "shear_sound_speed_of_a_polycrystal_in_km/s": 3.11, "Debye_mean_of_the_sound_speeds_in_km/s": 3.18, "highest_sound_speed_in_any_direction_in_km/s": 7.38, "lowest_sound_speed_in_any_direction_in_km/s": 2.11, "acoustic_impedance_of_a_polycrystal_in_MRayl": 29.0, "Debye_temperature_from_the_elastic_constants_in_K": 348, "least_lattice_thermal_conductivity_at_300_K_by_Cahill's_model_in_W/(m_K)": 0.81, "lattice_thermal_conductivity_at_300_K_by_Slack's_formula_in_W/(m_K)": null}, "notes_on_the_results": {"notes": ["Sound, from the elastic constants by the DFT code's revPBE+D3: in a polycrystal 5.81 km/s lengthwise and 3.11 in shear, from a bulk modulus of 104 GPa, a shear modulus of 48.3 GPa and a density of 4.99 g/cm³. Its acoustic impedance is 29.0 MRayl.", "The three waves' speeds in km/s are 7.38, 2.11 and 2.11 along a. Over all directions they range from 2.11 to 7.38.", "Debye temperature: 348 K, from a mean speed of 3.18 km/s, which is over the single crystal's directions and weights the slowest waves most.", "Cahill's model gives 0.81 W/(m K) at 300 K for the conductivity that its lattice would have as a glass, which is roughly the least that it could have.", "In revPBE+D3 it is a metal, whose electrons carry and scatter heat, so Slack's estimate is left out."]}, "run_times": {"this_calculation": ["revPBE+D3 relaxation in a fixed cell for the elastic constants, 2 runs (2 atoms, 21×21×21 k-mesh, 1 step): 2 s each on 16 vCPUs (AMD EPYC)."]}}